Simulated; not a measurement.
{"material": "amorphous C₈₀B₁₅Si₅ at 2.049 g/cm³", "nominal_atomic_percent": {"B": 15.0, "C": 80.0, "Si": 5.0}, "how_its_cells_were_made": "Learned potentials (NEPs) cooled 6 melts of about 102 atoms (starting temperature 4100 to 4400 K) at 36 to 150 K/ps, at the stated density. Of several coolings of each, the amorphous one of lowest energy was annealed by the learned potential PET-MAD. The amorphous ones were 4 from NEP89. VASP, in r²SCAN+rVV10 without spin, then relaxed each glass's atoms at 0 K. Springs hindered gas molecules from forming while it was hot. The density is an input. So fast a quench leaves far more dangling bonds than a real film has, and the composition may really crystallise or unmix.", "cell": "Number 4 of 4. One cell's values scatter about the glass's.", "atoms_in_the_cell": {"B": 16, "C": 82, "Si": 5}, "structure": {"method": "A learned potential's quench, last relaxed in r²SCAN+rVV10 by our DFT code.", "cubic_cell_side_angstrom": 10.171, "positions_angstrom": {"B": [[8.11, 9.21, 4.98], [5.71, 8.07, 4.56], [9.61, 5.74, 3.9], [1.54, 6.55, 4.11], [6.38, 0.08, 3.17], [7.09, 1.0, 7.67], [3.19, 2.32, 1.56], [8.14, 6.02, 9.12], [4.07, 6.13, 7.17], [2.64, 3.43, 6.45], [5.12, 2.73, 4.23], [0.53, 2.65, 1.13], [5.82, 4.93, 8.63], [9.91, 0.64, 1.1], [2.63, 1.11, 7.84], [6.73, 3.48, 6.12]], "C": [[1.79, 6.65, 2.61], [4.67, 4.75, 7.58], [7.42, 3.78, 0.12], [6.34, 6.76, 5.0], [2.79, 8.69, 7.39], [4.83, 9.97, 7.8], [2.45, 5.73, 4.99], [7.63, 6.75, 5.61], [3.65, 3.22, 4.12], [6.64, 9.36, 4.48], [7.94, 2.58, 0.73], [6.08, 3.9, 9.8], [0.76, 4.47, 8.55], [4.09, 3.54, 7.17], [4.77, 2.26, 7.33], [0.36, 0.46, 2.59], [2.16, 5.33, 0.61], [8.73, 5.15, 1.39], [8.24, 5.0, 0.16], [8.78, 3.53, 7.5], [6.94, 8.68, 8.12], [0.63, 7.45, 0.68], [3.68, 3.28, 0.42], [6.43, 3.67, 4.56], [9.41, 4.78, 5.1], [1.28, 1.44, 3.06], [6.73, 6.21, 8.56], [4.09, 9.43, 3.33], [6.23, 9.91, 7.93], [9.32, 2.22, 0.94], [7.84, 4.28, 6.8], [9.19, 2.2, 7.95], [9.23, 7.78, 8.95], [8.29, 8.79, 8.53], [0.8, 8.23, 6.44], [9.53, 6.44, 8.35], [0.03, 3.92, 7.34], [6.65, 1.06, 6.2], [8.47, 1.09, 8.37], [1.82, 3.65, 8.94], [0.17, 8.23, 3.26], [5.07, 3.12, 0.28], [7.36, 0.86, 2.34], [9.87, 7.43, 5.86], [0.1, 7.11, 4.31], [2.62, 4.14, 10.03], [8.85, 10.05, 9.02], [4.32, 8.45, 4.05], [8.47, 7.87, 5.61], [9.96, 8.33, 10.07], [0.5, 5.75, 9.03], [5.27, 1.2, 4.23], [6.93, 1.74, 1.35], [6.14, 2.21, 6.88], [4.15, 1.06, 7.72], [1.73, 2.29, 1.94], [1.15, 6.21, 0.03], [2.57, 2.64, 4.91], [2.01, 7.62, 6.77], [2.53, 5.64, 1.99], [6.2, 7.41, 8.06], [4.15, 8.68, 7.64], [4.49, 1.5, 1.96], [0.31, 4.91, 6.26], [10.11, 9.55, 3.51], [2.02, 9.91, 7.48], [4.84, 7.44, 7.62], [9.69, 9.75, 10.16], [1.86, 2.48, 7.9], [8.39, 5.54, 6.14], [0.42, 2.41, 7.33], [9.64, 6.15, 6.76], [6.14, 0.47, 5.05], [4.78, 0.48, 3.0], [1.86, 4.94, 6.11], [1.59, 1.73, 4.47], [0.87, 9.66, 6.76], [2.64, 6.27, 6.47], [0.88, 7.58, 2.06], [9.24, 0.11, 4.6], [8.95, 5.14, 2.67], [5.53, 2.05, 1.2]], "Si": [[8.84, 1.39, 3.25], [3.48, 4.99, 3.56], [5.65, 5.32, 4.3], [8.35, 3.68, 3.95], [0.37, 0.98, 5.77]]}}, "density": {"method": "It's an input.", "g_per_cm3": 2.05}, "pressure": {"method": "The static pressure at that density, in r²SCAN+rVV10 by our DFT code.", "known_error": "It was within 1.5 GPa of VASP's in 19 films. It depends on the quench, and isn't a prediction of a deposited film's stress.", "gpa": -4.6}, "thermal_conductivity": {"method": "Calculated by the harmonic theory of Allen and Feldman, in r²SCAN+rVV10 without spin, by our plane-wave PAW DFT code. That relaxed the cell's atoms again at its volume, to 0.003 eV/Å, and found its force constants by perturbation theory, at 500 eV and the k-point (¼, ¼, ¼). They were interpolated to 4×4×4 wavevectors. The long-ranged forces of the Born charges are left out in this cell, where the filled and empty levels at that k-point, which may be a defect's, lie within 0.5 eV, and the levels there are smeared by 0.05 eV. A mode's diffusivity sums its couplings to the others by the heat flux, and we gave that sum's delta function a Gaussian's standard deviation of 2.4 meV, which is four spacings of the lower half of the modes. The modes have Bose–Einstein statistics, and the structure is frozen at every temperature. Anharmonicity, the long free paths of sound waves, any electrons' heat and a film's interfaces are left out.", "known_error": "It failed its check, and can read far too low. For 17 films of silicon nitride, silicon and carbon at room temperature, it gave a median 0.7 of the measured value, and 0.4 to 1.0 for eight in ten. It told them apart no better than one constant does. Hydrogenated silicon came out at a third of the measured value, and a bulk diamond-like carbon at under a tenth. Three carbon films read 0.8 to 1.5 at room temperature, and 0.4 to 0.9 at 100 K.", "cautions": ["Some of these results are doubtful; see the notes after them."], "at_300_k_w_per_m_k": 1.44, "along_x_y_and_z_at_300_k_w_per_m_k": [1.49, 1.75, 1.09], "by_temperature_w_per_m_k": {"100 K": 0.397, "150 K": 0.695, "200 K": 0.98, "250 K": 1.23, "300 K": 1.44, "400 K": 1.75, "500 K": 1.96, "600 K": 2.09}, "notes_on_the_results": {"cautions": ["In this cell, halving or doubling the Gaussian changes the value at 100 K by 15%."]}}, "notes_on_the_results": {"remarks": ["2 of the 6 melts ended with crystallites or stacked layers, and are left out."]}, "run_times": ["r²SCAN+rVV10 relaxation, perturbation theory and Allen–Feldman sums in our DFT code (103 atoms): 484 s on 16 vCPUs (AMD EPYC)."]}